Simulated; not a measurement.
{"formula": "La6As3PS2", "space_group": "C2/m", "property": "orbital make-up of the electronic states", "method": {"name": "r²SCAN+rVV10, with Löwdin's projections of the states", "program": "our DFT code", "known_error": "In our tests on 61 crystals, our DFT code and VASP agreed within 0.05 eV on a centre and 1 point on a share nine times in ten, but another choice of orbitals often changes a share by 10 to 60% of itself, and typically moves a centre by 0.1 eV, or by 0.3 for an early metal's d and 0.7 for a metal's p."}, "notes": ["Our DFT code projects the states on free atoms' orbitals, made orthogonal by Löwdin's method, and our own script averages over energy, so counts and shares are approximate.", "A shell's centre is the mean energy of the middle 80% of its filled states, over all its element's atoms, and its marks are the means around their 10% and 90% points. Its count includes its share of the bonds, so a formally empty shell has one too.", "Energies are from the Fermi level, and states are counted down to −12 eV, or −17 for La 5d, As 4s, As 4p, P 3p and S 3p. A shell may have gaps between its marks, so its centre is a mean and needn't be a level. Weight in a distant band can pull a mark far out, and the centre too.", "Densities of states are of both spins, and are converged to about 5%, except beside narrow peaks and in dips. Those at the Fermi level are averaged over about 0.1 eV, so beside a steep edge they take in its tail.", "The rest of the states lies in shells that aren't named, such as most elements' outer s, or in no orbital, as between the atoms. Most metals' empty p shells aren't projected on, so their neighbours' counts and shares take in part of that weight.", "The d shell of La is wide enough to take in part of the neighbours' states, so its weight in the filled states and at the Fermi level can be too high.", "The f shell of La is empty in the free atom, so its count is mixed in from other states, and its weight in the filled states and at the Fermi level depends much on the projection."], "structure": {"cell": {"a": 18.639, "b": 4.286, "c": 8.552, "beta": 103.04}, "sites": [["La", "4i", 0.1647, 0, 0.5821], ["La", "4i", 0.1662, 0, 0.0828], ["La", "4i", 0.4997, 0, 0.2546], ["As", "2a", 0, 0, 0], ["As", "4i", 0.3324, 0, 0.6682], ["P", "2c", 0, 0, 0.5], ["S", "4i", 0.3323, 0, 0.165]], "relaxed_in": "r²SCAN+rVV10", "starting_structure": "a calculated one from the Alexandria database"}, "values": {"filled_shells": {"La 5d": {"electrons_per_atom": 2.0, "centre_eV": null, "lower_mark_eV": null, "upper_mark_eV": -0.8}, "La 4f": {"electrons_per_atom": 0.2, "centre_eV": -2.26, "lower_mark_eV": -5.2, "upper_mark_eV": -0.5}, "As 4s": {"electrons_per_atom": 1.5, "centre_eV": -10.38, "lower_mark_eV": -10.5, "upper_mark_eV": -10.1}, "As 4p": {"electrons_per_atom": 3.8, "centre_eV": -2.39, "lower_mark_eV": -3.2, "upper_mark_eV": -1.8}, "P 3p": {"electrons_per_atom": 3.8, "centre_eV": -2.46, "lower_mark_eV": -3.2, "upper_mark_eV": -1.7}, "S 3p": {"electrons_per_atom": 4.6, "centre_eV": -4.35, "lower_mark_eV": -4.8, "upper_mark_eV": -3.4}}, "states_at_the_fermi_level_per_eV_per_atom": 0.31, "mean_states_per_eV_per_atom_in_ranges_from_the_fermi_level": {"−1.5 to 0 eV": 0.13, "−0.3 to 0 eV": 0.27, "0 to 0.3 eV": 0.35, "0 to 1.5 eV": 0.64}, "shares_at_the_fermi_level_percent": {"La 5d": 75, "La 4f": 11, "As 4p": 6, "S 3p": 2, "P 3p": 2, "the rest": 4}, "states_at_the_fermi_level_per_eV_per_atom_of_its_element": {"La 5d": 0.46, "La 4f": 0.07, "As 4s": 0.001, "As 4p": 0.071, "P 3p": 0.068, "S 3p": 0.043}}, "ground_state": {"method": "r²SCAN+rVV10", "program": "our DFT code", "energy_above_hull_meV_per_atom": 7, "magnetic_order": "none"}, "notes_on_the_results": {"notes": ["Part of La 5d lies far down, among the s bands, which pull its lower mark down to −8.7 eV, and can pull its centre too, which comes out at −3.09 eV, so neither is given as a value.", "Within 1.5 eV of the Fermi level the density of states, per eV and atom and averaged over about 0.1 eV, is highest (1.18) at the upper end of that range. Within 1.5 eV of the Fermi level it is lowest (0.014) at −1.10 eV."]}, "run_times": {"this_property": ["Our DFT code, r²SCAN+rVV10 single point with density of states (12 atoms, 405 k-points, 2,048-point k-mesh for the density of states): 1.8 min on 16 vCPUs (AMD EPYC)."]}}